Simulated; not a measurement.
{"formula": "La2PtAu3Ga4", "space_group": "P-4m2", "property": "plasma frequency and Fermi velocity", "method": {"name": "r²SCAN", "program": "The DFT code and BoltzTraP2 26.3.1", "known_error": "In our tests on 28 metals, its plasma frequencies missed the measured ones by 13% in the median and were mostly too high, most of all in the magnets Fe and FeSn, at 1.7 and 2.6 times the measured."}, "notes": ["BoltzTraP2 interpolated the bands from 654 irreducible k-points. The sums over the Fermi surface are at 300 K, without spin–orbit coupling. The plasma frequency is Drude's, unscreened. All electrons are taken to have one mean free path λ, which isn't calculated. Correlations that make electrons heavier are left out."], "values": {"plasma_frequency_eV": 4.31, "rms_fermi_velocity_1e5_m_per_s": 5.38, "resistivity_times_mean_free_path_1e-16_ohm_m2": 15.0, "lowest_plasma_frequency_eV": 2.26, "highest_plasma_frequency_eV": 5.04, "resistivity_times_mean_free_path_along_best_axis_1e-16_ohm_m2": 11.1, "resistivity_times_mean_free_path_along_worst_axis_1e-16_ohm_m2": 48.8}, "structure": {"cell": {"a": 4.443, "c": 10.387}, "sites": [["La", "2g", 0, 0.5, 0.2492], ["Pt", "1a", 0, 0, 0], ["Au", "1b", 0.5, 0.5, 0], ["Au", "2g", 0, 0.5, 0.6317], ["Ga", "1c", 0.5, 0.5, 0.5], ["Ga", "1d", 0, 0, 0.5], ["Ga", "2g", 0, 0.5, 0.8761]], "relaxed_in": "r²SCAN", "starting_structure": "a calculated one from the Alexandria database"}, "ground_state": {"method": "r²SCAN", "program": "dft", "energy_above_hull_meV_per_atom": 27, "magnetic_order": "none"}, "notes_on_the_results": {"notes": ["The plasma frequency is 5.04 eV in the ab plane and 2.26 along c, with a root mean square of 4.31. On their own k-mesh, these sums have 0.50 states per eV and atom at the Fermi level.", "The resistivity times λ is 11.1 × 10⁻¹⁶ Ω m² in the ab plane and 48.8 along c, with a harmonic mean of 15.0."]}, "run_times": {"this_property": ["r²SCAN single point with band energies (10 atoms, 256 k-points, bands at 50 k-points): 29 s on 4 vCPUs (AMD EPYC).", "r²SCAN single point with band energies, 6 runs (10 atoms, 256 k-points): from 15 s (bands at 105 k-points) to 40 s (bands at 320 k-points) on 16 vCPUs (AMD EPYC), summing to 3.2 min.", "BoltzTraP2, band interpolation and Boltzmann transport, 4 runs (10 atoms, 7 bands): from 5 s (50 irreducible k-points) to 6 s (654 irreducible k-points) on 4 vCPUs (AMD EPYC), summing to 23 s.", "Together these used 55 vCPU-minutes."]}}